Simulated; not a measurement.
{"film": "amorphous In–Ga–Zn oxide (In:Ga:Zn = 4:1:1)", "defect": "one H in an oxygen vacancy", "method": "Plane-wave PAW DFT in VASP 6.6.1, with the potentials In_d, Ga_d_GW, Zn, O and H, at 450 eV, in a periodic amorphous cell of about 72 metal atoms, made self-consistent at the one k-point (¼, ¼, ¼). Each run begins with a rough one in PBEsol, which in a charged cell gives a BRMIX warning, as it starts from neutral atoms. Every run is a single point at a structure that r²SCAN relaxed in our DFT code, in a cell that a learned potential had quenched. A defect's structure is a minimum from a search about one site. It needn't be the lowest there, nor its charge the stable one. The cell has one defect for about 100 O, and a uniform background cancels any charge. Its O are matched to the perfect film's by the least movement, which also names any vacant site, and a distance from the defect is from the nearest of that site and its H. r²SCAN and LAK are meta-GGAs, and HSE06 is a screened hybrid. A quadrupole coupling, as NMR sees it, is C_Q = eQV_zz/h, where V_zz is the largest principal value in size of the electric field gradient at the nucleus, with the atoms at rest and no spin. η is that tensor's asymmetry, from 0 to 1, and near 1 the sign of C_Q means little. Q is 2.85783 for ²H, −25.58 for ¹⁷O, 772 for ¹¹⁵In, 107 for ⁷¹Ga and 122 for ⁶⁷Zn, in mb (Pyykkö, Mol. Phys. 116, 1328, 2018), the last good to 8%. The cores are frozen, so their polarisation is left out. The atoms described are any H, any hydroxyl's O, the nearest metal to any H on metal and, where electrons are trapped, the nearby metal or pair of metals whose spheres gain most s electrons in r²SCAN. Beside an H, those must also match the metals that hold the electrons in our DFT code. If that leaves no O or no metal, the most changed one is added, which is that within 4 Å whose 1s level the defect moves most, up or down. In, Ga and Zn count as bonded to O within 2.65, 2.35 and 2.5 Å, and to H within 2.45, 2.2 and 2.25, and H to O within 1.3.", "film's_making": "The film is modelled by 7 cubic, periodic and stoichiometric cells of 174 atoms, with no surface and no hydrogen of their own. A learned potential cooled each from a melt, at 10 K/ps from 1,900 to 700 K, at no pressure. 1 more of this film's cells was dropped for beginning to crystallise. r²SCAN relaxed the cells to zero pressure, though a cube keeps a shear stress of about 1 GPa, and aged them: it put a vacancy (neutral, and +2) or a proton at each O, or a hydride beside each metal atom, relaxed, undid that and relaxed again, and kept any form that was over 0.04 eV lower with no O–O or metal–metal bond. A wider search can still find lower ones. A sputtered or ALD film isn't made so, and its structure may differ.", "known_errors": "Against PySCF's r²SCAN with all electrons in 11 small molecules, the gradients at In, Ga and Zn were on average 10 to 12% too small with the usual potentials, and 2 to 4% with semicore ones, which free the next s and p shells. With either they were about 4% too small at O, and 3% too large at H. In four cells of amorphous InGaZnO₄, semicore potentials raised In's by 10%, Ga's by 9% and Zn's by 4%. No value here is corrected for that. In five defects' cells with the usual potentials, a cutoff of 600 eV or four k-points moved an element's in r²SCAN by under 1% on average. No larger cell was tried, and no second code has repeated a film.", "lab_check": "Against seven measured couplings of Zn, Ga and O in crystalline oxides and hydroxides, r²SCAN's median miss was 20%, which misses our bar of 15%, LAK's 20% and HSE06's 18%. r²SCAN's were 20 to 26% too small at three Ga, 43% at the one Zn, and up to 17% too large at three O. With semicore potentials, which we tried afterwards, its median miss was 18%. We found none at In or H, or in a film.", "series": "Quadrupole couplings: single H atoms in oxygen vacancies in amorphous In–Ga–Zn oxide (In:Ga:Zn = 4:1:1)", "cell": {"name": "cell 7, site 169, from a later search", "atoms_with_no_defect": "In48 Ga12 Zn12 O102", "side_Å": 13.24, "film's_density_g/cm³": 6.37}, "charge": "−1", "hydrogen_is": "H on metal", "metals_about_the_vacant_site_in_the_perfect_film": "In4", "atoms_within_4_Å_of_the_defect_or_described_below,_by_their_numbers_in_this_cell,_xyz_in_Å": "the vacant site: -0.35 -0.15 0.94; H 173: 0.00 0.00 0.00; In 1: -1.88 0.74 0.66; In 33: -0.37 -1.68 -0.98; In 20: 1.99 0.29 0.10; In 45: -1.04 -0.47 2.91; O 151: 1.57 -1.12 -1.42; O 167: -2.43 -0.96 -0.60; O 95: 1.99 0.14 2.20; O 149: -1.61 1.77 -1.27; O 87: 1.69 2.18 -0.84; O 92: 0.23 -3.19 0.47; In 24: 0.19 2.15 -2.29; O 94: 0.98 2.74 1.84; O 122: 0.39 -1.62 3.83; O 154: -0.97 1.53 3.78; Ga 52: -0.69 2.88 2.54; O 120: -2.43 -2.76 1.92; O 82: -2.15 2.87 1.37; O 132: -3.86 0.36 1.44; O 84: -1.25 -0.37 -3.40; In 34: 2.37 -1.80 2.94; In 25: -3.02 0.21 -2.42; O 131: 3.08 -2.19 0.98; Ga 50: -1.24 -3.99 1.26; O 105: 1.44 1.04 -3.56", "about_this_form": ["In r²SCAN this form's highest filled level lies over the conduction edge or within 0.3 eV of it, so in a larger cell the band may take its electrons.", "Its H is bonded as at charge +1, and metals nearby trap the two further electrons. Except in Ga-rich films with no In, such forms nearly always lie over their site's form at +1 in HSE06, even with the Fermi level at the conduction edge."], "nuclei": [{"nucleus": "²H of atom 173", "is": "an H on metal", "neighbours_(and_how_many_O_each_metal_has)": "In at 1.98 Å (4 O), In at 2.01 Å (4 O), In at 2.12 Å (4 O); nearest O at 2.39 and 2.67 Å", "C_Q_MHz": {"r²SCAN": -0.034, "LAK": -0.036, "HSE06": -0.035}, "η": {"r²SCAN": 0.44, "LAK": 0.44, "HSE06": 0.43}}, {"nucleus": "¹⁷O of atom 95", "is": "the most changed O within 4 Å", "neighbours_(and_how_many_O_each_metal_has)": "In at 2.10 Å (4 O), In at 2.11 Å (5 O), In at 2.11 Å (5 O)", "from_the_defect_Å": 2.68, "in_the_perfect_film": "In at 2.08 Å (6 O), In at 2.08 Å (5 O), In at 2.08 Å (5 O)", "moved_from_there_Å": 0.33, "in_the_perfect_film_in_r²SCAN": {"C_Q_MHz": 5.64, "η": 0.13}, "C_Q_MHz": {"r²SCAN": 4.85, "LAK": 4.54, "HSE06": 5.12}, "η": {"r²SCAN": 0.17, "LAK": 0.22, "HSE06": 0.17}}, {"nucleus": "¹¹⁵In of atom 33", "is": "the nearest metal to an H on metal", "neighbours": "O at 2.07, 2.11, 2.18 and 2.21 Å; H at 1.98 Å; nearest metal In at 3.26 Å", "from_the_defect_Å": 1.98, "in_the_perfect_film": "O at 2.05, 2.14, 2.15, 2.18 and 2.26 Å; nearest metal Ga at 3.22 Å", "moved_from_there_Å": 0.29, "in_the_perfect_film_in_r²SCAN": {"C_Q_MHz": -184, "η": 0.61}, "C_Q_MHz": {"r²SCAN": -267, "LAK": -264, "HSE06": -282}, "η": {"r²SCAN": 0.74, "LAK": 0.75, "HSE06": 0.74}}, {"nucleus": "¹¹⁵In of atom 45", "is": "a metal with a share of the trapped electrons", "neighbours": "O at 2.05, 2.18 and 2.24 Å; nearest metal In at 2.69 Å", "from_the_defect_Å": 2.12, "in_the_perfect_film": "O at 2.06, 2.17, 2.18, 2.21, 2.22 and 2.44 Å; nearest metal In at 3.06 Å", "moved_from_there_Å": 0.3, "s_electrons_gained_in_r²SCAN": 0.23, "in_the_perfect_film_in_r²SCAN": {"C_Q_MHz": 170, "η": 0.98}, "C_Q_MHz": {"r²SCAN": -405, "LAK": -415, "HSE06": -430}, "η": {"r²SCAN": 0.34, "LAK": 0.34, "HSE06": 0.33}}, {"nucleus": "¹¹⁵In of atom 1", "is": "a metal with a share of the trapped electrons", "neighbours": "O at 2.17, 2.18, 2.20 and 2.26 Å; H at 2.12 Å; nearest metal In at 2.69 Å", "from_the_defect_Å": 1.79, "in_the_perfect_film": "O at 2.10, 2.13, 2.14, 2.16, 2.19 and 2.21 Å; nearest metal In at 2.97 Å", "moved_from_there_Å": 0.41, "s_electrons_gained_in_r²SCAN": 0.09, "in_the_perfect_film_in_r²SCAN": {"C_Q_MHz": -102, "η": 0.57}, "C_Q_MHz": {"r²SCAN": -188, "LAK": -200, "HSE06": -203}, "η": {"r²SCAN": 0.15, "LAK": 0.15, "HSE06": 0.15}}], "other_atoms_within_4_Å": {"columns": "the atom (and its neighbours), its distance from the defect in Å, C_Q in MHz in the perfect film in r²SCAN, the same here in r²SCAN, LAK and HSE06, and η here in r²SCAN", "rows": ["In 20 (4 O and 1 H, was 6 O) 2.02 -253 -128 -126 -136 0.95", "O 151 (In2Zn) 2.39 5.35 5.58 5.21 5.82 0.72", "O 167 (In4) 2.67 2.65 -1.69 1.66 -1.76 0.95", "O 149 (In4) 2.71 2.65 -2.49 -2.32 -2.66 0.92", "O 87 (In2Zn) 2.88 3.69 4.54 4.25 4.75 0.27", "O 92 (In2Ga) 3.13 5.30 4.94 4.58 5.23 0.43", "In 24 (5 O) 3.15 298 268 265 281 0.28", "O 94 (InGaZn, was In2GaZn) 3.31 -3.89 5.07 4.75 5.24 0.60", "O 122 (In3) 3.33 5.85 5.53 4.99 5.85 0.31", "O 154 (In2Ga) 3.36 5.73 4.54 4.06 4.82 0.14", "Ga 52 (4 O) 3.44 13.2 10.8 10.7 11.1 0.52", "O 120 (In2Ga, was In3Ga) 3.48 -2.59 3.84 3.62 4.05 0.76", "O 82 (In2Ga2) 3.54 4.58 4.67 4.33 4.89 0.37", "O 132 (In4) 3.58 -2.11 2.01 1.94 2.11 0.43", "O 84 (In3) 3.64 4.12 2.88 2.56 3.18 0.91", "In 34 (5 O) 3.76 188 240 237 253 0.84", "In 25 (6 O) 3.87 93 -120 -120 -126 0.49", "O 131 (In3) 3.90 4.69 4.69 4.31 4.96 0.28", "Ga 50 (4 O) 3.96 6.8 8.0 8.1 8.3 0.57", "O 105 (In2GaZn) 3.98 2.81 3.44 3.32 3.54 0.46"]}, "run_times": ["r²SCAN ground state, with core levels and field gradients, in VASP, 2 runs (174 atoms): 529 to 605 s each on 16 vCPUs (AMD EPYC, Intel Xeon).", "LAK ground state, with core levels and field gradients, in VASP (174 atoms): 806 s on 16 vCPUs (AMD EPYC).", "HSE06 ground state, with core levels and field gradients, in VASP (174 atoms): 3,888 s on 16 vCPUs (AMD EPYC)."]}